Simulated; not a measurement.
{"formula": "SmPS", "space_group": "Pnma", "property": "elastic stiffness", "method": {"name": "r²SCAN, from the stresses under strains of about 1% with the atoms relaxed, at 0 K", "program": "our DFT code", "known_error": "In our tests of r²SCAN on semiconductors and insulators without moments, the bulk modulus was typically 6% from the measured one (167 crystals), and the shear modulus 4%, mostly too high (57)."}, "notes": ["The constants are the independent ones, in Voigt's notation, with x along a and y in the plane of a and b.", "The first three moduli are a polycrystal's, as Hill's means of Reuss's and Voigt's bounds, and they give the sound speeds and the Debye temperature. The hydrostatic bulk modulus is a single crystal's, in the limit of zero pressure. The minimum conductivity is Cahill's estimate of what vibrations alone would carry in the same solid fully disordered, at high temperature, and isn't the crystal's.", "An elastically stable crystal can still have unstable vibrations.", "With 4f held in the core, any softening from those electrons' order or their response to a strain is left out. In our tests on 19 such crystals of trivalent lanthanides, eight of them elements, the bulk modulus was typically 4% from the measured one.", "The remaining notes are on the crystal's structure and ground state.", "Sm is calculated as trivalent, with its 4f electrons held in the core, so their moment and levels are left out. Its PAW file is pslibrary's, regenerated with an added f projector that was set by agreement with VASP.", "Sm's empty 4f level may really lie below the conduction band, and narrow the gap."], "caution": "The crystal's structure or ground state is in some doubt; see the notes after the results.", "structure": {"cell": {"a": 5.498, "b": 5.44, "c": 16.996}, "sites": [["Sm", "4c", 0.0151, 0.25, 0.1475], ["Sm", "4c", 0.4839, 0.25, 0.8623], ["P", "8d", 0.1988, 0.5424, 0.9972], ["S", "4c", 0.0112, 0.25, 0.3169], ["S", "4c", 0.4852, 0.25, 0.6892]], "relaxed_in": "r²SCAN", "starting_structure": "a calculated one from the Materials Project"}, "values": {"bulk_modulus_GPa": 83.4, "shear_modulus_GPa": 52.8, "young_modulus_GPa": 131, "poisson_ratio": 0.24, "elastically_stable": true, "elastic_constants_GPa": {"C11": 176, "C12": 18.7, "C13": 49.5, "C22": 203, "C23": 40.9, "C33": 154, "C44": 42.6, "C55": 42.3, "C66": 47.2}, "density_g_per_cm3": 5.58, "hydrostatic_bulk_modulus_GPa": 83.3, "bulk_modulus_bounds_GPa": [83.3, 83.5], "shear_modulus_bounds_GPa": [50.9, 54.7], "universal_anisotropy_index": 0.37, "bulk_over_shear_modulus": 1.58, "young_moduli_along_x_y_z_GPa": [160, 192, 133], "linear_compressibilities_along_x_y_z_per_TPa": [4.09, 3.7, 4.21], "longitudinal_sound_speed_km_per_s": 5.25, "transverse_sound_speed_km_per_s": 3.08, "mean_sound_speed_km_per_s": 3.41, "debye_temperature_K": 367, "minimum_lattice_thermal_conductivity_W_per_m_K": 0.83}, "ground_state": {"method": "r²SCAN", "program": "our DFT code", "energy_above_hull_meV_per_atom": 0, "magnetic_order_without_4f_moments": "none"}, "notes_on_the_results": {"notes": ["The remaining notes are on the crystal's structure and ground state.", "Learned potentials relaxed some other structures of this formula and put them higher, and DFT didn't calculate them, so one may still be lower.", "At its size, the gap in r²SCAN is typically 20 to 40% too narrow, by our tests, and can be under half the real one."]}, "run_times": {"this_property": ["Our DFT code, r²SCAN relaxation in a fixed cell for the elastic constants, 6 runs (24 atoms, 112 k-points): from 40 s (4 steps) to 55 s (5 steps) on 16 vCPUs (AMD EPYC), summing to 4.8 min."]}}